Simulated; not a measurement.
{"subject": "A step of wet etching: the Si–N bond of Si(OH)₃–NH₂, attacked in water by two HF, with 3 further water molecules", "context": "The cluster is a free molecule that stands for one site of silicon nitride, with no lattice to hold it. The etchant is met in concentrated HF. Clusters and etchants are crossed systematically, so this needn't be a workable etch, and one step's rate isn't a film's etch rate.", "cluster_smiles": "O[Si:1](O)(O)[NH2:2]", "etchant_smiles": "[FH:3].F", "numbered_atoms": "1 is the centre, 2 leaves it, and 3 or an atom like it attacks. Protons on N, O, S and halogens are free to move, so the names are of the starting forms.", "total_charge": 0, "method": {"search": "A learned potential (OrbMol-v2), with a correction for the solvent that we fitted to DFT, searched at random for the complexes, intermediates and saddles, with protons passing directly or by way of the other molecules. It kept only paths on which the named etchant breaks the named bond, though a water may bind the centre too, and which leave the cluster's other bonds whole. So an attack by another of the molecules, on another bond or on a capping group may be faster. Most of that search ran on a quicker network that we taught to copy the potential, which then refined the lowest. All structures are closed shells, so no path by way of radicals, or of the solid's own electrons and holes, was searched.", "structures_and_vibrations": "B3LYP-D4 in PySCF, in a C-PCM continuum of water with SMD's radii (but at least 2 Å for metals), then converged the lowest candidates, followed each saddle downhill to both its ends by relaxations in short steps, and gave the vibrations, by differences of its forces. Its basis is def2-SVP on H to F, and def2-TZVP on heavier atoms without the main groups' f functions, with diffuse functions on N, chalcogens and halogens. Every structure, vibration and energy here is from DFT or beyond. ", "energies": "Final energies are single points by PySCF, in the def2-TZVPD basis with density fitting, in SMD's continuum of water at 25 °C, with SMD18's radii for Br and I and at least 2 Å for each metal. Elements past Kr have def2's scalar-relativistic core potentials, and there is no other relativity, no spin–orbit coupling and no counterpoise correction. The second continuum is C-PCM, with 1.2 times the van der Waals radii (1.32 Å for H, and at least 2.4 Å for metals) and no surface tensions. The values in a vacuum are on the same structures. There most ions with two or more negative charges don't bind their last electrons, which only the basis holds in. CCSD(T) is a composite estimate of its basis limit in a vacuum, with ωB97M-V's solvation energy added: Hartree–Fock in quadruple zeta, MP2's correlation extrapolated from triple and quadruple zeta (both by PySCF), and Psi4's DLPNO-CCSD(T) less its local MP2 in triple zeta, with its normal cut-offs, but for a tight one on pairs and looser ones on triples. The bases are jun-cc-pV(n+d)Z for H, B to F and Al to Cl, cc-pwCVnZ for the d block, and aug-cc-pwCVnZ less its highest diffuse shell for the heavier p block, with core potentials from Cu on. The d block's outer cores and the heavier p block's d shells are correlated, and other cores are frozen. On 14 small reactions of ours, the local approximation was 0.014 eV (0.6% of their mean size) from canonical CCSD(T) on average, and at most 0.04 eV (3%), and bound every complex a little too weakly.", "charges_and_bond_orders": "Charges, Wiberg's bond orders (both in intrinsic atomic orbitals) and frontier levels are ωB97M-V's in SMD. Atoms are numbered by their lines in that point's own structure, and angles are in degrees.", "free_energies": "A free energy adds to each method's energy the zero-point and thermal terms of a rigid rotor and harmonic oscillator, with Grimme's free-rotor entropy for soft modes, at 1 mol/L. Each state is the lowest arrangement that was found for it, with no symmetry number or entropy of conformers, so values are for one bond. Changes of conformer and of hydrogen bonds, the moves of protons away from an intermediate's centre or within the reactants' and products' complexes, and a metal's uptake of water are all taken to be fast.", "barriers_and_rates": "The barrier is the largest rise in free energy along the path, from the separate reactants, their complex, or any intermediate that is reached before that rise's top. B3LYP-D4, with estimated thermal terms, judges which minima off the path are so reached. But where such a minimum seemed deep enough to raise the barrier, and its way in lay within about 30 kJ/mol of that top, ωB97M-V at 25 °C settles it for all methods. Every method's barrier is along the path that is lowest by ωB97M-V, which needn't be its own lowest. Rates are Eyring's, with no tunnelling or recrossing. The continuum is that of pure water at 25 °C at every temperature, which is a rough stand-in for a hot or concentrated bath, and its own entropy is counted in the energy. Bringing molecules together costs a gas's entropy here, so a barrier from the separate reactants probably grows too fast with temperature, by roughly 15 kJ/mol in 100 K, and these rates give no reliable activation energy."}, "known_errors": "These calculations missed their check against measurements, in every method. On 31 measured rates of molecules in water, ωB97M-V's barriers are 13 kJ/mol (17%) off on average, which is over a hundredfold in rate. It orders 49 of 53 clearly different pairs of molecules' rates rightly, but its differences are about as far off as the measured ones are large. Against 19 etch rates of Si, Ge and their compounds, each taken as one site's barrier, it's 27 kJ/mol (30%) off, and orders only 16 of 21 clear pairs rightly, so it doesn't predict selectivities. Its 22 activation energies are 30 kJ/mol (51%) too low on average. No molecule tested an oxidation, fluoride's attack on Si, or any bond of Si or Ge but Si–O, and nothing tested HfO₂, ZrO₂, a low-k film or any III–V compound but AlN. For Si–N bonds, ωB97M-V's barriers are 38 kJ/mol (40%) too low on average against six etch rates of silicon nitride, and they wrongly make it faster than silica in dilute HF. In our own tests, three new searches in place of the one, with an earlier and less thorough way of following them up, moved 102 barriers by 4 kJ/mol (6%) on average, 13 of them by over 10, and by at most 26. Converging and vibrating the structures again in a triple-zeta basis on every atom moved 21 smaller cases' barriers by 1.2 kJ/mol (1.4%) on average, and by at most 4. The forces leave out the grid's response. Adding it, on a finer grid, moved 34 structures' free energies by 0.3 kJ/mol on average (0.4% of a typical barrier), and by at most 3.", "separate_reactants": {"about": "The zero of every level is the cluster alone at 1 mol/L, and the etchant together with its waters at 1 mol/L, each in the continuum. That leaves out the coming together of HF and HF from a dilute bath, whose free energy is +4 kJ/mol by ωB97M-V at 1 mol/L, from three waters round each.", "cluster": {"centre": "Si2", "centre's_charge": 1.91, "centre's_neighbours": [{"atoms": "Si2–N1", "group": "NH₂, which leaves", "length_ang": 1.694, "bond_order": 0.83, "charge": -1.07, "hydrogen_bonds_accepted": 0}, {"atoms": "Si2–O3", "group": "OH", "length_ang": 1.649, "bond_order": 0.73, "charge": -0.92, "hydrogen_bonds_accepted": 0, "angle_from_the_leaving_atom": 118}, {"atoms": "Si2–O4", "group": "OH", "length_ang": 1.646, "bond_order": 0.74, "charge": -0.92, "hydrogen_bonds_accepted": 0, "angle_from_the_leaving_atom": 104}, {"atoms": "Si2–O5", "group": "OH", "length_ang": 1.644, "bond_order": 0.73, "charge": -0.92, "hydrogen_bonds_accepted": 0, "angle_from_the_leaving_atom": 111}], "highest_filled_eV": -10.012, "lowest_empty_eV": 0.642}, "etchant_with_its_waters": {"molecules": "2 HF + 3 H₂O", "highest_filled_eV": -11.835}}, "mechanism": "associative: the centre takes a new group, and the bond breaks afterwards", "lowest_path_found": [{"point": "the reactants' complex", "molecules": "SiH₆NO₃⁺ + HF₂⁻ + 3 H₂O", "free_energy_at_25_C_kJ_per_mol": {"PBE0-D3(BJ)": -13.9, "r²SCAN-D4": -16.3, "LC-ωPBE-D3(BJ)": -8.6, "CCSD(T)": -6.1, "ωB97M-V in C-PCM": -9.7}, "energy_without_thermal_terms_by_ωB97M-V_kJ_per_mol": -75.2, "centre": "Si2", "centre's_charge": 1.95, "centre's_neighbours": [{"atoms": "Si2–N5", "group": "NH₃, which leaves", "length_ang": 1.822, "bond_order": 0.55, "charge": -0.83, "hydrogen_bonds_accepted": 0}, {"atoms": "Si2–O1", "group": "OH", "length_ang": 1.609, "bond_order": 0.82, "charge": -0.94, "hydrogen_bonds_accepted": 0, "angle_from_the_leaving_atom": 105}, {"atoms": "Si2–O3", "group": "OH", "length_ang": 1.622, "bond_order": 0.79, "charge": -0.9, "hydrogen_bonds_accepted": 0, "angle_from_the_leaving_atom": 108}, {"atoms": "Si2–O4", "group": "OH", "length_ang": 1.61, "bond_order": 0.82, "charge": -0.93, "hydrogen_bonds_accepted": 0, "angle_from_the_leaving_atom": 107}]}, {"point": "saddle 1", "what": "Between the two ends of its descents, Si2–F6 forms and H17 moves from F6 to F7.", "unstable_mode_per_cm": "186i", "that_mode_mostly_changes": ["Si2–F6"], "free_energy_at_25_C_kJ_per_mol": {"PBE0-D3(BJ)": 0.9, "r²SCAN-D4": -10.7, "LC-ωPBE-D3(BJ)": 2.3, "CCSD(T)": 2.8, "ωB97M-V in C-PCM": -2.3}, "energy_without_thermal_terms_by_ωB97M-V_kJ_per_mol": -73.8, "centre": "Si2", "centre's_charge": 1.91, "centre's_neighbours": [{"atoms": "Si2–N5", "group": "NH₃, which leaves", "length_ang": 1.869, "bond_order": 0.5, "charge": -0.78, "hydrogen_bonds_accepted": 0}, {"atoms": "Si2–O1", "group": "OH", "length_ang": 1.619, "bond_order": 0.8, "charge": -0.93, "hydrogen_bonds_accepted": 0, "angle_from_the_leaving_atom": 97}, {"atoms": "Si2–O3", "group": "OH", "length_ang": 1.637, "bond_order": 0.76, "charge": -0.91, "hydrogen_bonds_accepted": 0, "angle_from_the_leaving_atom": 93}, {"atoms": "Si2–O4", "group": "OH", "length_ang": 1.616, "bond_order": 0.8, "charge": -0.94, "hydrogen_bonds_accepted": 0, "angle_from_the_leaving_atom": 98}, {"atoms": "Si2–F6", "group": "F", "length_ang": 2.312, "bond_order": 0.18, "charge": -0.6, "hydrogen_bonds_accepted": 1, "angle_from_the_leaving_atom": 172}], "other_changing_bonds": [{"atoms": "F6–H17", "length_ang": 1.165, "bond_order": 0.39}, {"atoms": "F7–H17", "length_ang": 1.119, "bond_order": 0.43}]}, {"point": "intermediate 1", "what": "an adduct", "molecules": "SiH₆NO₃F + HF + 3 H₂O", "free_energy_at_25_C_kJ_per_mol": {"PBE0-D3(BJ)": -42.1, "r²SCAN-D4": -49.2, "LC-ωPBE-D3(BJ)": -41.2, "CCSD(T)": -45.6, "ωB97M-V in C-PCM": -44.8}, "energy_without_thermal_terms_by_ωB97M-V_kJ_per_mol": -127.4, "centre": "Si2", "centre's_charge": 1.92, "centre's_neighbours": [{"atoms": "Si2–N5", "group": "NH₃, which leaves", "length_ang": 1.938, "bond_order": 0.44, "charge": -0.77, "hydrogen_bonds_accepted": 0}, {"atoms": "Si2–O1", "group": "OH", "length_ang": 1.676, "bond_order": 0.68, "charge": -0.89, "hydrogen_bonds_accepted": 1, "angle_from_the_leaving_atom": 87}, {"atoms": "Si2–O3", "group": "OH", "length_ang": 1.679, "bond_order": 0.68, "charge": -0.89, "hydrogen_bonds_accepted": 1, "angle_from_the_leaving_atom": 87}, {"atoms": "Si2–O4", "group": "OH", "length_ang": 1.667, "bond_order": 0.72, "charge": -0.92, "hydrogen_bonds_accepted": 0, "angle_from_the_leaving_atom": 87}, {"atoms": "Si2–F7", "group": "F", "length_ang": 1.709, "bond_order": 0.52, "charge": -0.64, "hydrogen_bonds_accepted": 0, "angle_from_the_leaving_atom": 180}]}, {"point": "saddle 2", "what": "Between the two ends of its descents, Si2–N5 breaks.", "unstable_mode_per_cm": "50i", "that_mode_mostly_changes": ["Si2–N5"], "free_energy_at_25_C_kJ_per_mol": {"PBE0-D3(BJ)": -23.4, "r²SCAN-D4": -33.2, "LC-ωPBE-D3(BJ)": -19.2, "CCSD(T)": -29.2, "ωB97M-V in C-PCM": -30.7}, "energy_without_thermal_terms_by_ωB97M-V_kJ_per_mol": -91.9, "centre": "Si2", "centre's_charge": 1.98, "centre's_neighbours": [{"atoms": "Si2–N5", "group": "NH₃, which leaves", "length_ang": 2.921, "bond_order": 0.08, "charge": -0.86, "hydrogen_bonds_accepted": 0}, {"atoms": "Si2–O1", "group": "OH", "length_ang": 1.643, "bond_order": 0.72, "charge": -0.89, "hydrogen_bonds_accepted": 1, "angle_from_the_leaving_atom": 76}, {"atoms": "Si2–O3", "group": "OH", "length_ang": 1.619, "bond_order": 0.78, "charge": -0.92, "hydrogen_bonds_accepted": 1, "angle_from_the_leaving_atom": 82}, {"atoms": "Si2–O4", "group": "OH", "length_ang": 1.629, "bond_order": 0.77, "charge": -0.91, "hydrogen_bonds_accepted": 0, "angle_from_the_leaving_atom": 76}, {"atoms": "Si2–F7", "group": "F", "length_ang": 1.614, "bond_order": 0.61, "charge": -0.6, "hydrogen_bonds_accepted": 0, "angle_from_the_leaving_atom": 175}]}, {"point": "the products' complex", "molecules": "SiH₃O₃F + NH₄⁺ + F⁻ + 3 H₂O", "free_energy_at_25_C_kJ_per_mol": {"PBE0-D3(BJ)": -76.6, "r²SCAN-D4": -85.9, "LC-ωPBE-D3(BJ)": -70.6, "CCSD(T)": -74.5, "ωB97M-V in C-PCM": -76.1}, "energy_without_thermal_terms_by_ωB97M-V_kJ_per_mol": -153.6, "centre": "Si2", "centre's_charge": 2.0, "centre's_neighbours": [{"atoms": "Si2–N5", "group": "NH₄, which leaves", "length_ang": 3.896, "bond_order": 0, "charge": -0.62, "hydrogen_bonds_accepted": 0}, {"atoms": "Si2–O1", "group": "OH", "length_ang": 1.639, "bond_order": 0.73, "charge": -0.9, "hydrogen_bonds_accepted": 1}, {"atoms": "Si2–O3", "group": "OH", "length_ang": 1.617, "bond_order": 0.79, "charge": -0.94, "hydrogen_bonds_accepted": 1}, {"atoms": "Si2–O4", "group": "OH", "length_ang": 1.613, "bond_order": 0.8, "charge": -0.94, "hydrogen_bonds_accepted": 0}, {"atoms": "Si2–F7", "group": "F", "length_ang": 1.611, "bond_order": 0.62, "charge": -0.59, "hydrogen_bonds_accepted": 0}]}], "barrier": {"at_25_C_kJ_per_mol": {"ωB97M-V": 16.2, "PBE0-D3(BJ)": 18.7, "r²SCAN-D4": 16.0, "LC-ωPBE-D3(BJ)": 22.0, "CCSD(T)": 16.4, "ωB97M-V in C-PCM": 14.1}, "range_over_the_methods_kJ_per_mol": 7.9, "that_range_as_percent_of_ωB97M-V's_barrier": 49, "by_ωB97M-V_it_runs": "from intermediate 1 to saddle 2", "its_parts_by_ωB97M-V_kJ_per_mol": {"energy_in_a_vacuum": 42.7, "the_continuum": -7.1, "zero_point_energy": -14.5, "thermal_enthalpy": 3.9, "minus_T_times_entropy": -8.7}, "the_same_rise_by_the_structures'_B3LYP-D4_kJ_per_mol": 13.2}, "rates": [{"celsius": 25, "barrier_by_ωB97M-V_kJ_per_mol": 16.2, "log10_of_the_rate_per_second_with_1_mol_per_L_of_etchant_with_its_parts_together": {"ωB97M-V": 9.9, "PBE0-D3(BJ)": 9.5, "r²SCAN-D4": 10.0, "LC-ωPBE-D3(BJ)": 8.9, "CCSD(T)": 9.9, "ωB97M-V in C-PCM": 10.3}}, {"celsius": 80, "barrier_by_ωB97M-V_kJ_per_mol": 15.0, "log10_of_the_rate_per_second_with_1_mol_per_L_of_etchant_with_its_parts_together": {"ωB97M-V": 10.7, "PBE0-D3(BJ)": 10.3, "r²SCAN-D4": 10.7, "LC-ωPBE-D3(BJ)": 9.8, "CCSD(T)": 10.6, "ωB97M-V in C-PCM": 11.0}}], "net_reaction": {"about": "That bond's reaction with the neutral reagent, between separate molecules in the continuum with no explicit water, each at 1 mol/L but for water, which is pure. Against eight measured equilibria, ωB97M-V's net reactions are 28 kJ/mol (109%) too favourable for the four in which HF replaces a borate's OH, and 6 (47%) off on average for the rest. Against the NBS tables (Wagman et al., J. Phys. Chem. Ref. Data 11, Suppl. 2, 1982), ωB97M-V in SMD hydrates a lone HF 14 kJ/mol (43%) too weakly, and a water 4 kJ/mol (16%) too strongly, which by itself makes the side with HF too high.", "smiles": "F + N[Si](O)(O)O >> N + O[Si](O)(O)F", "free_energy_at_25_C_kJ_per_mol": {"ωB97M-V": -78.5, "PBE0-D3(BJ)": -75.1, "r²SCAN-D4": -83.5, "LC-ωPBE-D3(BJ)": -74.2, "CCSD(T)": -80.0, "ωB97M-V in C-PCM": -81.8}, "energy_without_thermal_terms_by_ωB97M-V_kJ_per_mol": -76.3}, "starts_in_the_search": 9950, "series": ["Si–NH₂, with NH₂ or OH on the centre, in which what changes is the number of OH groups on the centre", "Si(OH)₃ bound to N, in which what changes is the group that leaves", "M(OH)₃–NH₂, in which what changes is the element M", "Si(OH)₃–NH₂ with each etchant"], "structures_ang": {"the separate cluster": ["N -0.417 1.092 0.897", "Si 0.075 -0.104 -0.197", "O 1.586 -0.743 -0.027", "O -1.065 -1.280 -0.042", "O 0.206 0.508 -1.717", "H -0.840 0.843 1.788", "H 0.068 1.985 0.951", "H 1.810 -1.150 0.822", "H -0.874 -2.156 -0.409", "H -0.549 1.004 -2.066"], "the reactants' complex": ["O -1.456 -0.509 -1.038", "Si -1.596 0.744 -0.039", "O -2.435 1.963 -0.705", "O -2.260 0.482 1.403", "N 0.108 1.319 0.258", "F 0.579 -2.074 -0.972", "F 2.022 -1.088 -2.500", "O -1.023 -1.268 2.950", "O 1.221 -1.085 1.403", "O 1.368 1.558 -2.233", "H -0.689 -1.155 -1.007", "H -2.319 2.174 -1.644", "H -1.854 -0.203 2.016", "H 0.150 2.178 0.819", "H 0.657 0.591 0.767", "H 1.106 -1.579 0.554", "H 1.383 -1.550 -1.819", "H 0.621 1.499 -0.644", "H -0.158 -1.325 2.475", "H 2.129 -1.252 1.698", "H -1.397 -2.162 2.913", "H 1.674 0.638 -2.390", "H 2.169 2.102 -2.265"], "saddle 1": ["O -1.429 -0.580 -0.228", "Si -1.134 0.029 1.243", "O -1.580 -0.825 2.566", "O -0.002 1.171 1.407", "N -2.631 1.144 1.325", "F 0.587 -1.509 1.379", "F 2.373 -1.613 -0.039", "O 0.499 -1.328 -1.963", "O 0.969 1.347 -2.502", "O 2.217 1.165 -0.037", "H -0.712 -0.928 -0.819", "H -0.971 -1.538 2.813", "H 0.859 1.138 0.891", "H -3.515 0.623 1.267", "H -2.667 1.684 2.198", "H 1.545 1.481 -3.270", "H 1.511 -1.576 0.673", "H -2.643 1.827 0.558", "H 0.341 -2.075 -2.561", "H 0.779 0.382 -2.487", "H 1.281 -1.569 -1.418", "H 1.849 1.329 -0.939", "H 2.475 0.221 -0.059"], "intermediate 1": ["O -1.454 0.812 -0.868", "Si -1.717 -0.706 -0.208", "O -0.456 -1.815 -0.163", "O -3.131 -1.032 0.612", "N -1.040 -0.001 1.465", "F 2.581 -0.018 -2.051", "F -2.316 -1.332 -1.681", "O 1.020 2.121 -1.033", "O 2.167 -1.085 0.064", "O 1.739 1.217 1.433", "H -1.759 0.894 -1.784", "H -0.466 -2.449 -0.895", "H -3.821 -1.444 0.072", "H -1.636 0.757 1.811", "H -1.036 -0.720 2.196", "H 1.567 1.485 -1.534", "H 2.418 -0.505 -1.152", "H -0.083 0.380 1.425", "H 0.139 1.687 -0.977", "H 1.231 -1.404 0.022", "H 2.131 -0.313 0.686", "H 2.355 1.748 1.960", "H 1.567 1.722 0.598"], "saddle 2": ["O -1.047 -0.619 -1.426", "Si 0.584 -0.799 -1.505", "O 1.358 -0.553 -0.104", "O 1.298 -0.238 -2.858", "N 0.215 2.095 -1.355", "F -1.773 0.877 2.247", "F 0.727 -2.394 -1.710", "O 0.887 1.269 1.738", "O -1.959 -1.254 1.172", "O 0.401 -2.394 1.853", "H 1.068 2.197 1.525", "H -1.875 -0.052 1.782", "H 1.283 0.726 -2.957", "H 1.137 2.476 -1.130", "H -0.150 2.663 -2.124", "H 0.526 -3.318 1.588", "H -0.375 2.297 -0.545", "H -1.358 0.294 -1.537", "H -0.072 1.233 1.951", "H -1.162 -1.770 1.473", "H 1.166 0.220 0.506", "H -1.787 -1.085 0.218", "H 0.909 -1.869 1.199"], "the products' complex": ["O -0.082 1.776 1.601", "Si -1.404 0.824 1.429", "O -1.833 0.649 -0.120", "O -1.158 -0.572 2.198", "N -0.335 -1.690 -1.349", "F 1.417 0.148 -2.036", "F -2.635 1.506 2.213", "O -0.485 1.871 -1.990", "O 2.181 0.242 0.465", "O 0.893 -1.993 1.245", "H 0.312 1.263 -2.044", "H 1.567 0.878 0.878", "H -0.412 -1.165 1.900", "H -0.555 -2.409 -2.044", "H 0.044 -2.122 -0.488", "H 1.509 -1.243 1.015", "H 0.387 -1.001 -1.719", "H -0.139 2.732 -1.709", "H 1.388 -2.598 1.817", "H 1.933 0.244 -0.500", "H -1.183 -1.163 -1.100", "H -0.064 2.648 1.174", "H -1.347 1.175 -0.835"]}, "run_times": ["search by a learned potential (OrbMol-v2) plus a model of solvation, 2 runs (13 to 23 atoms): 159 to 1,128 s each on 16 vCPUs (AMD EPYC).", "convergence of saddles, with the descents to their ends, by B3LYP-D4 in C-PCM water, in PySCF, 2 runs (23 atoms): 456 to 494 s each on 8 vCPUs (AMD EPYC).", "relaxation of the lowest candidates by B3LYP-D4 in C-PCM water, in PySCF, 3 runs (23 atoms): 229 to 319 s each on 8 vCPUs (AMD EPYC, Intel Xeon).", "vibrations by B3LYP-D4 in C-PCM water, in PySCF, 5 runs (23 atoms): 413 to 497 s each on 16 vCPUs (AMD EPYC).", "search by a learned potential (OrbMol-v2) plus a model of solvation, 4 runs (2 to 10 atoms): 11 to 237 s each on 4 vCPUs (AMD EPYC).", "relaxation of the lowest candidates by B3LYP-D4 in C-PCM water, in PySCF, 5 runs (2 to 13 atoms): 12 to 132 s each on 4 vCPUs (AMD EPYC, Intel Xeon).", "vibrations by B3LYP-D4 in C-PCM water, in PySCF, 5 runs (2 to 13 atoms): 7 to 175 s each on 4 vCPUs (AMD EPYC).", "def2-TZVPD single points in PySCF, in four functionals in SMD water, and in ωB97M-V also in C-PCM and a vacuum, 10 runs (2 to 23 atoms): 11 to 576 s each on 4 vCPUs (AMD EPYC)."]}